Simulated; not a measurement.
{"property": "energy of a planar fault", "host": "CdTe", "host_structure": "zinc-blende", "fault": "twin lamella three spacings thick on (1 1 1)", "series": ["The twin lamella three spacings thick on (1 1 1) in zinc-blende crystals", "Planar faults in zinc-blende CdTe"], "definition": "The energy is the excess over the perfect crystal, for each unit of the fault's area. The energy is the whole inclusion's, with both its faces.", "method": "r²SCAN, with plane waves and PAW, in a periodic cell of 30 atoms with no vacuum, and one fault in its 57 Å. The stacking defines the structure, so none was searched for. The atoms and the cell relaxed along the normal, keeping the threefold symmetry. The plane waves faded out smoothly about a cutoff of 390 eV, with Gaussian smearing of 0.01 eV, and energies are taken to zero width. It was relaxed on 6×6×1 k-points, and its energy is on 10×10×1. The DFT code's search for lower electronic states ran on each final structure, and included magnetic ones. HSE06, PBEsol and LDA repeated it as single points on r²SCAN's structures, at 300, 300 and 300 eV. The structures were scaled by 0.990 for PBEsol and 0.977 for LDA, which brings the pure host to that functional's own volume. HSE06 took the coarser mesh, and its energies add r²SCAN's change from that to the finer one. TASK gave band edges alone. There is no spin–orbit coupling, and no vibration or temperature. Neighbours are listed out to 3.46 Å, or to 1.22 times the nearest one's distance if that is more.", "known_errors": "Against measured intrinsic, I2 and single Shockley faults in 20 semiconductors, the median error was 10% (6 mJ/m²) in r²SCAN, 11% in HSE06, 18% in PBEsol and 29% in LDA. r²SCAN missed by a factor of 1.7 to 4.6 in ZnO, where it was low, and in GaN, InN, BeO, ZnS and ZnSe, where it was high. Other stackings' energies weren't checked. Cells half as long again moved 14 faults' energies by 1.2 mJ/m² (0.5%) on average, and at most by 9 (2.5%).", "fault_energy_mJ_per_m2": {"r2SCAN": 9.2, "HSE06": 9.1, "PBEsol": 11.7, "LDA": 14.2}, "agreement": "The methods agree on the sign. They span 5.1, or 46% of their mean size.", "band_edges": {"about": "These are one-electron levels of the repeated cell, with no exciton. Each shift is from the perfect crystal's edge, aligned by the atoms' potentials midway between faults, and a narrowing over the gap means that the bands overlap. r²SCAN looked for the edges at the crystal's valleys and along lines of the plane's zone, and the other functionals took its best k-points, which are in the cell's first two reciprocal vectors. A share is a level's within 8 Å of a fault's middle, where 27% of the atoms lie. A level that the fault binds weakly or repels depends on the faults' spacing, and on the field that their steps of potential leave between them. A shift away from the gap comes from the repetition, and a lone fault has none. Against 12 measured falls of an exciton's energy at stacking faults, HSE06's narrowing had a median error of 23% (0.03 eV). It was within 15% for six of seven faults in 4H-SiC and 78% too large for the (4,1) fault, and 31 to 52% too small in GaN, ZnO and GaAs. Other boundaries' levels weren't checked. Cells half as long again moved five narrowings by 0.02 eV (14%) on average, and more than doubled 3C-SiC's, which is polar.", "HSE06": {"perfect_gap_eV": 1.512, "narrowing_eV": -0.005, "last_filled_level": {"shift_eV": 0.002, "share_near_a_fault": 0.33, "k_in_the_plane": [0.0, 0.0]}, "first_empty_level": {"shift_eV": 0.006, "share_near_a_fault": 0.25, "k_in_the_plane": [0.0, 0.0]}}, "r2SCAN": {"perfect_gap_eV": 1.173, "narrowing_eV": -0.004, "last_filled_level": {"shift_eV": 0.003, "share_near_a_fault": 0.33, "k_in_the_plane": [0.0, 0.0]}, "first_empty_level": {"shift_eV": 0.007, "share_near_a_fault": 0.25, "k_in_the_plane": [0.0, 0.0]}}, "TASK": {"perfect_gap_eV": 1.985, "narrowing_eV": -0.005, "last_filled_level": {"shift_eV": 0.003, "share_near_a_fault": 0.32, "k_in_the_plane": [0.0, 0.0]}, "first_empty_level": {"shift_eV": 0.008, "share_near_a_fault": 0.24, "k_in_the_plane": [0.0, 0.0]}}, "agreement_on_the_narrowing": "Every method is within 0.01 of zero."}, "rise_in_an_electron's_potential_energy_across_the_fault_towards_the_cation_face_eV": {"r2SCAN": 0.015, "HSE06": 0.017, "PBEsol": 0.01, "LDA": 0.004}, "at_the_fault_r2SCAN": {"energy_for_each_cell_of_the_plane_meV": 10.7, "area_of_that_cell_ang2": 18.62, "on_the_coarser_mesh_mJ_per_m2": 8.9, "expansion_along_the_normal_ang": 0.022, "before_relaxing_mJ_per_m2": 9.4, "layers_by_cubic_or_hexagonal_stacking": "cccccchcchccccc", "nearest_inequivalent_atoms": [{"element": "Te", "height_ang": -4.26, "stacking": "hexagonal", "neighbours_ang": "4 Cd at 2.841", "bader_charge_e": -0.62}, {"element": "Cd", "height_ang": -3.31, "stacking": "cubic", "neighbours_ang": "4 Te at 2.840", "bader_charge_e": 0.62}, {"element": "Te", "height_ang": -0.48, "stacking": "cubic", "neighbours_ang": "4 Cd at 2.840", "bader_charge_e": -0.62}, {"element": "Cd", "height_ang": 0.47, "stacking": "cubic", "neighbours_ang": "4 Te at 2.840", "bader_charge_e": 0.62}, {"element": "Te", "height_ang": 3.31, "stacking": "cubic", "neighbours_ang": "4 Cd at 2.841", "bader_charge_e": -0.62}, {"element": "Cd", "height_ang": 4.26, "stacking": "hexagonal", "neighbours_ang": "4 Te at 2.842", "bader_charge_e": 0.62}]}, "perfect_crystal_r2SCAN": {"space_group": "F-43m (216)", "unstrained_cell_to_which_the_indices_refer": {"a_ang": 6.558, "b_ang": 6.558, "c_ang": 6.558, "alpha": 90.0, "beta": 90.0, "gamma": 90.0}, "bulk_modulus_at_fixed_shape_and_sites_GPa": 40, "unstrained_gap_eV": 1.17, "atoms": [{"element": "Te", "neighbours_ang": "4 Cd at 2.839", "bader_charge_e": -0.62}, {"element": "Cd", "neighbours_ang": "4 Te at 2.839", "bader_charge_e": 0.62}]}, "structure_r2SCAN": {"space_group": "P3m1 (156)", "cell_ang": [[4.637, 0.0, 0.0], [2.318, 4.016, 0.0], [0.0, 0.0, 56.811]], "atoms_ang": ["Cd 0.000 0.000 -0.010", "Te 0.000 0.000 2.829", "Cd 4.637 2.677 3.776", "Te 4.637 2.677 6.615", "Cd 2.318 1.339 7.562", "Te 2.318 1.339 10.402", "Cd 0.000 0.000 11.348", "Te 0.000 0.000 14.188", "Cd 4.637 2.677 15.135", "Te 4.637 2.677 17.974", "Cd 2.318 1.339 18.921", "Te 2.318 1.339 21.760", "Cd 0.000 0.000 22.711", "Te 0.000 0.000 25.555", "Cd 2.318 1.339 26.503", "Te 2.318 1.339 29.342", "Cd 4.637 2.677 30.288", "Te 4.637 2.677 33.127", "Cd 0.000 0.000 34.079", "Te 0.000 0.000 36.923", "Cd 4.637 2.677 37.870", "Te 4.637 2.677 40.709", "Cd 2.318 1.339 41.656", "Te 2.318 1.339 44.495", "Cd 0.000 0.000 45.442", "Te 0.000 0.000 48.282", "Cd 4.637 2.677 49.229", "Te 4.637 2.677 52.068", "Cd 2.318 1.339 53.015", "Te 2.318 1.339 55.854"]}, "run_times": ["r²SCAN relaxation of the perfect crystal, in the DFT code (2 atoms): 9 s on 8 vCPUs (AMD EPYC).", "r²SCAN relaxation of a fault, with single points of it and of the perfect crystal, in the DFT code (30 atoms): 613 s on 16 vCPUs (Intel Xeon).", "HSE06 single points on r²SCAN's structures, in the DFT code (30 atoms): 479 s on 16 vCPUs (AMD EPYC).", "PBEsol search for the perfect crystal's volume, in the DFT code (2 atoms): 4 s on 8 vCPUs (AMD EPYC).", "PBEsol single points on r²SCAN's structures, in the DFT code (30 atoms): 276 s on 16 vCPUs (Intel Xeon).", "LDA search for the perfect crystal's volume, in the DFT code (2 atoms): 3 s on 8 vCPUs (AMD EPYC).", "LDA single points on r²SCAN's structures, in the DFT code (30 atoms): 104 s on 16 vCPUs (Intel Xeon 6975P-C).", "TASK single points on r²SCAN's structures, in the DFT code (30 atoms): 472 s on 16 vCPUs (Intel Xeon)."]}